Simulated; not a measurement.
{"step": "NH3* → NH2* + H*", "face": "Al₃Sc(111)", "about": "Part of a network of reactions for the thermal atomic layer deposition of Al3Sc on itself. The slab was cut from the crystal at rev-vdW-DF2's lattice (a = 4.094 Å), and is 7.3 Å thick, with its lowest 50% of atoms held and Al and Sc outermost. In rev-vdW-DF2 it had the lowest surface energy of 9 endings of 5 low-index faces that aren't polar, each in its smallest cell, at chemical potentials midway between those of the film's equilibria with its two neighbouring solids. In rev-vdW-DF2's tests of this slab with Cl, CO and an adatom, a finer k-mesh than the energies' moved an energy of adsorption by up to 0.03 eV (2.3%), a wider cell (where the site was the same) by 0.04 eV (2.8%), and more held layers by 0.11 eV (7.6%), where the percentages are of those energies' mean size.", "method": "Plane-wave PAW DFT in our DFT code. rev-vdW-DF2 made the structures and vibrations, from starts that learned potentials proposed, and r²SCAN+rVV10, optB88-vdW and RPBE are single points on those structures. optB88-vdW is close kin to rev-vdW-DF2, so their agreement shows little, and RPBE has no dispersion, so it binds large fragments too weakly. A star marks what is adsorbed. Each fragment is alone in its cell on a clean face, where a film that grows is crowded and rough. Energies are electronic, with no zero-point energy unless they say so. The slab is Al48Sc16, with its lowest 32 atoms held, in a cell of 1.16 nm² by 22.5 Å, with a dipole correction. Its k-mesh is 2×2 shifted for structures and 3×3 shifted for energies, which are extrapolated from a Gaussian smearing of 0.2 eV. Each energy had a search for lower electronic states. rev-vdW-DF2's also tested for a magnet, and the other methods have spin only where it found one. Wavenumbers are with the slab held still, so by the reduced mass the stretch of a bond to one of its atoms is too low, by up to about half where that atom is much the lighter. Reactants and products are each at their lowest found, and apart, from runs that aren't among those timed here. Free molecules and solids were relaxed in rev-vdW-DF2 too, in cells and meshes of their own, and each method has one cutoff for them and the slab. Atoms count as bonded within 1.22 times the sum of their covalent radii plus 0.1 Å, and hollows of different stacking aren't told apart.", "search": "The learned potential PET-MAD began 18 scans and 40 guesses with the bonds half made, and refined the lowest, which it also tried at 24 other places. Another learned potential climbed from 32 copies of the lowest tops. DFT tried 4 of the lowest paths, and a lower one may exist. Moves between sites and conformers are taken to be faster than the step. One calculator jumped between all these structures, which is the likely cause of any warning on its trajectory's energy.", "known_errors": ["Against 15 barriers of small molecules on Ru, Rh, Ir and NiAl, derived from measurements (three are those of functionals that match molecular beams, one of them RPBE), the mean absolute error was 0.41 eV (46% of the mean size) in rev-vdW-DF2, 0.50 (55%) in r²SCAN+rVV10, 0.35 (39%) in optB88-vdW and 0.16 (18%) in RPBE. On average rev-vdW-DF2 put the 7 from the gas 0.56 eV (77%) too low, the 5 splittings on the surface 0.29 eV (31%) too low and the 3 recombinations 0.28 eV (22%) too high. In rev-vdW-DF2, 29 differences between them of over 0.2 eV (0.87 on average) were 58% off, and 86% had the right sign. So rev-vdW-DF2 missed our pass mark (0.2 eV and 25%, with differences under 50% off and 85% right in sign). RPBE met it. Trends between faces are barely tested. No measured case had a halogen, a precursor or a large ligand, or was on Mo or a silicide.", "A random 162 steps were searched again on PET-MAD alone, about three times as hard and from another seed. In rev-vdW-DF2 its top was over 0.1 eV lower (about 14% of a typical barrier) in 24, and that much higher in 11. Only 10 of the lower ones were converged saddles that lead to the products, and those were at most 0.5 eV lower.", "As a test of the program alone, VASP made r²SCAN+rVV10 single points on the same structures for 1099 steps of smaller fragments without spin. Its barriers differed from our DFT code's by a mean 0.004 eV (0.6% of their mean size), and by at most 0.03."], "outcome": "The top is a saddle that was converged on DFT's forces, with a negative curvature along its mode. DFT relaxations from its two sides gave the structures before and after it. Those could stop at 0.05 eV/Å, so either may be a shelf and no true minimum.", "top_above_the_reactants_eV": {"rev-vdW-DF2": 1.22, "r²SCAN+rVV10": 1.26, "optB88-vdW": 1.25, "RPBE": 1.39, "range": "0.17 eV, 13% of their mean size (0.04 eV without RPBE)"}, "top_above_the_free_molecule_eV": {"rev-vdW-DF2": 0.19, "r²SCAN+rVV10": 0.14, "optB88-vdW": 0.2, "RPBE": 0.74, "range": "0.60 eV, 189% of their mean size (0.06 eV without RPBE)", "signs": "agree"}, "reaction_energy_eV": {"rev-vdW-DF2": -0.44, "r²SCAN+rVV10": -0.5, "optB88-vdW": -0.49, "RPBE": -0.22, "range": "0.28 eV, 68% of their mean size (0.06 eV without RPBE)", "signs": "agree"}, "rates": {"about": "By transition-state theory, at kT/h over the highest in free energy of the top and the two sides, with no tunnelling, diffusion or count of equivalent paths. Where two fragments meet, a constant is per site, and is to be multiplied by both coverages. The adsorbate's atoms vibrate harmonically on a rigid slab, with imaginary modes and those under 50 cm⁻¹ raised to that, which understates the entropy of what is loosely bound.", "°C": [200, 300, 400], "forward": {"rev-vdW-DF2_zero_point_change_to_the_top_eV": -0.18, "rev-vdW-DF2_prefactor_over_the_top_at_300_°C_per_s": "5.9e+11", "log10_rate_constant_per_s": {"rev-vdW-DF2": [0.7, 2.6, 4.0], "r²SCAN+rVV10": [0.3, 2.3, 3.7], "optB88-vdW": [0.4, 2.4, 3.8], "RPBE": [-1.1, 1.1, 2.7], "range": [1.8, 1.5, 1.3], "range_without_RPBE": [0.4, 0.3, 0.3]}}, "backward": {"rev-vdW-DF2_zero_point_change_to_the_top_eV": -0.03, "rev-vdW-DF2_prefactor_over_the_top_at_300_°C_per_s": "1.3e+13", "log10_rate_constant_per_s": {"rev-vdW-DF2": [-4.3, -1.2, 0.9], "r²SCAN+rVV10": [-5.4, -2.1, 0.2], "optB88-vdW": [-5.2, -1.9, 0.3], "RPBE": [-3.8, -0.8, 1.3], "range": [1.6, 1.3, 1.1], "range_without_RPBE": [1.1, 0.9, 0.7]}}, "from_the_gas": {"about": "Of an ideal gas that is trapped at every collision, and then either leaves or takes this step, on 15 sites a nm².", "collisions_per_site_and_s_at_10_Pa": [20000.0, 18000.0, 16000.0], "log10_chance_per_collision": {"rev-vdW-DF2": [-4.3, -4.1, -3.9], "r²SCAN+rVV10": [-3.9, -3.7, -3.5], "optB88-vdW": [-4.5, -4.2, -4.0], "RPBE": [-10.2, -8.9, -8.0], "range": [6.3, 5.2, 4.5], "range_without_RPBE": [0.6, 0.5, 0.5]}}}, "in_rev-vdW-DF2": {"apart": {"NH3*": "N to 1 Sc", "H*": "H to 2 Al and 1 Sc", "NH2*": "N to 1 Al and 1 Sc"}, "along_the_path": {"before": {"eV_against_the_top_on_the_structures_mesh": -0.81, "parting_N1–H2_Å": 1.03, "bonded": "N to 1 Al"}, "top": {"eV_against_the_top_on_the_structures_mesh": 0.0, "parting_N1–H2_Å": 1.32, "bonded": "N to 1 Al and 1 Sc; H to 1 Sc"}, "after": {"eV_against_the_top_on_the_structures_mesh": -1.64, "parting_N1–H2_Å": 2.7, "bonded": "N to 1 Al and 1 Sc; H to 2 Al and 1 Sc"}}, "at_the_top": {"bonds_to_the_slab_Å": {"N1–Al(s)": [2.04], "N1–Sc(s)": [2.56], "H2–Sc(s)": [2.07]}, "own_bonds_Å": {"N1–H2": 1.32, "N1–H3": 1.03, "N1–H4": 1.03}, "bader_charge_e": -0.7, "bader_charges_e": {"N1": -1.32, "H2": -0.12, "H3": 0.38, "H4": 0.36}, "work_function_eV": {"clean": 4.43, "with_it": 3.97}, "d_band_centre_of_the_bonded_atoms_when_clean_eV": 1.95, "largest_move_of_a_slab_atom_Å": 0.2, "wavenumbers_cm-1": "1324i 177 203 379 492 631 759 944 1375 1526 3261 3370", "structure_Å": "N1 0.00 0.00 1.68; H2 -1.25 -0.15 1.28; H3 -0.27 0.71 2.38; H4 0.54 -0.73 2.18; Sc(s) -0.83 -1.57 -0.16; Al(s) 0.74 0.96 0.05"}}, "notes": ["No barrier was sought between the gas and its adsorbed state."], "run_times": ["a search for a fragment's poses with the learned potential PET-MAD (68 atoms): 129 s on 16 vCPUs (AMD EPYC).", "a search for a step's saddles with the learned potential PET-MAD (68 atoms): 1,493 s on 16 vCPUs (AMD EPYC).", "rev-vdW-DF2 search for a saddle and its ends in our DFT code, with the learned potential PET-MAD choosing the steps, 2 runs (68 atoms): 310 to 917 s each on 16 vCPUs (AMD EPYC).", "rev-vdW-DF2 relaxation of a slab in our DFT code (64 atoms): 17 s on 16 vCPUs (AMD EPYC).", "rev-vdW-DF2 single point on a slab in our DFT code, with a search for lower electronic states, 3 runs (64 to 68 atoms): 12 to 119 s each on 16 vCPUs (AMD EPYC).", "r²SCAN+rVV10 single point on a slab in our DFT code, with a search for lower electronic states, 2 runs (64 to 68 atoms): 69 to 76 s each on 16 vCPUs (AMD EPYC).", "optB88-vdW single point on a slab in our DFT code, with a search for lower electronic states, 2 runs (64 to 68 atoms): 21 to 29 s each on 16 vCPUs (AMD EPYC).", "RPBE single point on a slab in our DFT code, with a search for lower electronic states, 2 runs (64 to 68 atoms): 25 to 26 s each on 16 vCPUs (AMD EPYC).", "searches for saddles and their ends with a learned potential, and not DFT (68 atoms): 12 s on one shared H100.", "rev-vdW-DF2 force constants of an adsorbate by finite differences in our DFT code (68 atoms): 161 s on 16 vCPUs (AMD EPYC)."]}